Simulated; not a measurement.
{"formula": "CeNp2Zr3N6", "space_group": "C2/m", "property": "relaxed structure and formation energy", "method": {"name": "r²SCAN", "program": "dft", "known_error": "On compounds of Pa to Cm in our tests, with or without rVV10, it missed over 50 measured formation enthalpies by 0.07 to 0.08 eV per atom and 147 volumes by 2.2% on average."}, "notes": ["A learned potential took the relaxation's first steps, and DFT finished it. No distortion of lower symmetry was looked for, except any that an order of spins or orbitals brings, so the crystal may be unstable against one.", "The values with spin–orbit coupling rest on a further run, with no atom moved and the spins started along c. All the others leave it out. With Pa to Cm we haven't tested the coupling's effect on the formation energy against measurement, and it can differ much between functionals and between programs.", "The hull is built from a list of measured and predicted phases of these elements, in the same method. Most of those were relaxed by a learned potential and then loosely by DFT, which in a few left the potential's cell as it was.", "In our tests the cohesive energies of 22 transition metals missed by 0.4 eV per atom on average, and a compound carries its elements' errors in proportion.", "In our tests the cohesive energies of Th to Cm missed by up to 1 eV per atom.", "The states at the Fermi level are averaged over about 0.1 eV.", "A label such as Zr1 counts that element's sites, in the structure's order.", "Our list of phases has no other structure of this formula, so none was compared.", "r²SCAN leaves the 4f electron of trivalent Ce at the Fermi level, which can make an insulator a metal. A partly filled 4f shell has several states in r²SCAN, and a calculation can end in one that is up to 0.1 eV per atom above the lowest.", "A partly filled 5f shell has several states in r²SCAN, and a calculation can end in one that is up to 0.1 eV per atom above the lowest, with another gap and another ranking of the magnetic orders. In our tests, r²SCAN's volumes for metals with moments on uranium, plutonium or americium ran from 6% too small to 15% too large.", "The moments on neptunium are the spins alone, without the orbital moment, which opposes the spin and is usually as large or larger. The real moments on neptunium, and their order, may be quite different, and in many such metals they vanish.", "Neptunium has no stable isotope, so this crystal is radioactive.", "DFT can miss strong correlation in the 5f bands of neptunium, so the real states at the Fermi level may be quite different.", "r²SCAN can give a metal moments that are too large, or that the real one lacks, and can choose the wrong order."], "structure": {"cell": {"a": 14.837, "b": 3.349, "c": 6.812, "beta": 105.34}, "sites": [["Ce", "2a", 0, 0, 0], ["Np", "4i", 0.3332, 0, 0.6667], ["Zr", "2c", 0, 0, 0.5], ["Zr", "4i", 0.3337, 0, 0.1671], ["N", "4i", 0.161, 0, 0.5957], ["N", "4i", 0.1736, 0, 0.0686], ["N", "4i", 0.4936, 0, 0.2672]], "relaxed_in": "r²SCAN", "before_relaxation": {"source": "a calculated one from the Alexandria database", "space_group": "C2/m", "cell": {"a": 14.766, "b": 3.34, "c": 6.799, "beta": 104.37}, "sites": [["Ce", "2a", 0, 0, 0], ["Np", "4i", 0.3329, 0, 0.6661], ["Zr", "2c", 0, 0, 0.5], ["Zr", "4i", 0.3335, 0, 0.1665], ["N", "4i", 0.1639, 0, 0.5894], ["N", "4i", 0.1726, 0, 0.0769], ["N", "4i", 0.4973, 0, 0.2663]]}}, "values": {"formation_energy_eV_per_atom": -1.821, "energy_above_hull_meV_per_atom": 0, "cohesive_energy_eV_per_atom": 6.7, "band_gap_eV": 0.0, "states_at_fermi_level_per_eV_per_atom": 0.41, "unenhanced_sommerfeld_coefficient_mJ_per_K2_per_mol_of_atoms": 0.96, "density_g_per_cm3": 9.89, "volume_Å3_per_atom": 13.6, "magnetic_order": "antiferromagnetic", "kind_of_order_is_decided_in_this_method": true, "net_moment_μB_per_formula_unit": 0.0, "formation_energy_with_spin_orbit_eV_per_atom": -1.813, "band_gap_with_spin_orbit_eV": 0.0, "states_at_fermi_level_with_spin_orbit_per_eV_per_atom": 0.54, "dimensions_of_bonding": 3, "is_polar": false, "nearest_neighbours_Å": {"Zr–N": 2.29, "Np–N": 2.47, "Ce–N": 2.49}, "neighbours": {"Ce": "6 N at 2.49 Å, 4 Np at 3.33 Å, 2 Ce at 3.35 Å and 6 Zr (2 at 3.41 and 4 at 3.42 Å) [CeN₆ octahedron, angles 84 to 96°]", "Np": "6 N (3 at 2.47, 2 at 2.48 and 1 at 2.49 Å), 4 Np (2 at 3.33 and 2 at 3.35 Å), 2 Ce at 3.33 Å and 6 Zr (2 at 3.41 and 4 at 3.42 Å) [NpN₆ octahedron, angles 84 to 96°]", "Zr1 and Zr2": "6 N at 2.29 to 2.31 Å, 6 Zr at 3.33 to 3.35 Å, 2 Ce at 3.41 to 3.42 Å and 4 Np at 3.41 to 3.42 Å [ZrN₆ octahedron, angles 86 to 94°]", "N1": "3 Zr (1 at 2.30 and 2 at 2.31 Å) and 3 Np at 2.47 Å", "N2": "3 Zr (1 at 2.29 and 2 at 2.30 Å), 2 Np at 2.48 Å and 1 Ce at 2.49 Å", "N3": "3 Zr at 2.29 Å, 1 Np at 2.49 Å and 2 Ce at 2.49 Å"}, "lowest_mixture_of_other_formulas": [{"formula": "NpZrN2", "space_group": "R-3m", "share_of_atoms": 0.667, "formation_energy_eV_per_atom": -1.798, "structure_is_by_analogy": true}, {"formula": "CeZrN2", "space_group": "R-3m", "share_of_atoms": 0.333, "formation_energy_eV_per_atom": -1.859, "structure_is_by_analogy": true}], "energy_above_that_mixture_meV_per_atom": -2}, "notes_on_the_results": {"notes": ["Through its 6 N, Ce shares edges with 2 Ce, 4 Np and 6 Zr, and corners with 6 Zr. Through its 6 N, Np shares edges with 2 Ce, 4 Np and 6 Zr, and corners with 6 Zr. Through its 6 N, Zr1 shares edges with 2 Ce, 4 Np and 6 Zr, and corners with 4 Ce and 2 Np. Through its 6 N, Zr2 shares edges with 2 Ce, 4 Np and 6 Zr, and corners with 1 Ce and 5 Np.", "The formation energy is relative to fcc Ce, α-Np, ω-Zr (lower in r²SCAN than its usual form) and N₂ molecules."]}, "run_times": {"relaxation_and_ground_state": ["The learned potential PET-OMat, first guess at the structure, which DFT may not use (12 atoms): 10 s on 4 vCPUs (AMD EPYC).", "r²SCAN single point, 2 runs (12 atoms): 70 s (288 k-points, light settings) and 95 s (80 k-points, spin-polarised) on 4 vCPUs (Intel Xeon).", "r²SCAN single point, 15 runs (spin-polarised): from 26 s (24 atoms, 144 k-points, light settings) to 5.5 min (24 atoms, 324 k-points) on 16 vCPUs, summing to 24 min.", "r²SCAN relaxation, 2 runs (spin-polarised): 5.2 min (12 atoms, 288 k-points, 7 steps) and 6.8 min (24 atoms, 144 k-points, 6 steps) on 16 vCPUs (Intel Xeon).", "r²SCAN single point with band energies (24 atoms, 324 k-points, bands at 232 k-points, spin-polarised): 4.5 min on 16 vCPUs (Intel Xeon).", "r²SCAN single point with density of states (24 atoms, 60 k-points, 480-point k-mesh for the density of states, spin-polarised): 10 min on 16 vCPUs (Intel Xeon).", "r²SCAN+SOC single point with density of states (24 atoms, 60 k-points, 480-point k-mesh for the density of states): 21 min on 16 vCPUs (Intel Xeon).", "Together these used 20 vCPU-hours."]}}